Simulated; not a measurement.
{"formula": "Y5Al4", "space_group": "P2_1/c", "property": "relaxed structure and formation energy", "method": {"name": "r²SCAN", "program": "dft", "known_error": "On alloys and other crystals with few anions or none in our tests, it missed measured formation enthalpies by 0.05 eV per atom and volumes by 1.5% on average. Its competing phases and elements may have used any of our builds. Put on one zero, their energies agreed within 0.13 meV per atom in nine of ten, but about one magnetic run in fifty ended in another state."}, "notes": ["A learned potential took the relaxation's first steps, and DFT finished it. No distortion of lower symmetry was looked for, except any that an order of spins or orbitals brings, so the crystal may be unstable against one.", "The hull is built from a list of measured and predicted phases of these elements, in the same method. Most of those were relaxed by a learned potential and then loosely by DFT, which in a few left the potential's cell as it was.", "In our tests the cohesive energies of 22 transition metals missed by 0.4 eV per atom on average, and a compound carries its elements' errors in proportion.", "The states at the Fermi level are averaged over about 0.1 eV.", "A label such as Y1 counts that element's sites, in the structure's order.", "The formation energy is relative to hcp Y (ferromagnetic in r²SCAN, unlike the real metal; the moments lower that metal by about 40 meV per Y atom) and fcc Al."], "structure": {"cell": {"a": 8.074, "b": 8.117, "c": 7.621, "beta": 106.95}, "sites": [["Y", "2a", 0, 0, 0], ["Y", "4e", 0.2583, 0.1807, 0.7516], ["Y", "4e", 0.3064, 0.682, 0.9255], ["Al", "4e", 0.0115, 0.6203, 0.1197], ["Al", "4e", 0.4214, 0.0259, 0.1325]], "relaxed_in": "r²SCAN", "before_relaxation": {"source": "a calculated one from the Open Quantum Materials Database", "space_group": "P2_1/c", "cell": {"a": 8.073, "b": 8.148, "c": 7.511, "beta": 106.73}, "sites": [["Y", "2a", 0, 0, 0], ["Y", "4e", 0.2603, 0.1784, 0.7502], ["Y", "4e", 0.3115, 0.6833, 0.9303], ["Al", "4e", 0.0132, 0.6241, 0.1194], ["Al", "4e", 0.4219, 0.0284, 0.136]]}}, "values": {"formation_energy_eV_per_atom": -0.391, "energy_above_hull_meV_per_atom": 44, "cohesive_energy_eV_per_atom": 4.28, "band_gap_eV": 0.0, "states_at_fermi_level_per_eV_per_atom": 0.76, "unenhanced_sommerfeld_coefficient_mJ_per_K2_per_mol_of_atoms": 1.79, "density_g_per_cm3": 3.84, "volume_Å3_per_atom": 26.54, "magnetic_order": "none", "dimensions_of_bonding": 3, "is_polar": false, "nearest_neighbours_Å": {"Al–Al": 2.64, "Y–Al": 2.99}, "neighbours": {"Y1": "6 Al (2 at 3.08, 2 at 3.21 and 2 at 3.26 Å) and 8 Y (4 at 3.52, 2 at 3.73 and 2 at 3.76 Å)", "Y2": "6 Al at 2.99 to 3.13 Å and 3 Y (2 at 3.52 and 1 at 3.82 Å)", "Y3": "7 Al at 3.15 to 3.67 Å and 3 Y (1 at 3.73, 1 at 3.76 and 1 at 3.82 Å)", "Al1": "1 Al at 2.64 Å and 8 Y at 3.07 to 3.49 Å", "Al2": "1 Al at 2.71 Å and 8 Y at 2.99 to 3.67 Å"}, "lowest_mixture_of_other_formulas": [{"formula": "Y3Al2", "space_group": "I4/mcm", "share_of_atoms": 0.556, "formation_energy_eV_per_atom": -0.4, "structure_is_by_analogy": true}, {"formula": "YAl", "space_group": "Pbcm", "share_of_atoms": 0.444, "formation_energy_eV_per_atom": -0.479, "structure_is_by_analogy": true}], "energy_above_that_mixture_meV_per_atom": 44}, "notes_on_the_results": {"notes": ["Another structure of this formula, one from Alexandria in space group C2/m, lies 24 meV per atom below the crystal. That structure has a formation energy of −0.415 eV per atom and 26.2 Å³ per atom, and is listed with 9 atoms in its primitive cell. On its own mesh of k-points, that structure's gap is zero in r²SCAN.", "No lower state came from starting with parallel or opposed spins."]}, "run_times": {"relaxation_and_ground_state": ["The learned potential PET-MAD, first guess at the structure, which DFT may not use (18 atoms): 13 s on 4 vCPUs (Intel Xeon).", "r²SCAN single point (18 atoms, 3×3×3 k-mesh, spin-polarised): 54 s on 4 vCPUs (Intel Xeon).", "r²SCAN single point, 12 runs (18 atoms): from 7 s (72 k-points, light settings) to 30 s (72 k-points, spin-polarised, light settings) on 16 vCPUs (AMD EPYC), summing to 3.4 min.", "r²SCAN relaxation (18 atoms, 90 k-points, 5 steps): 14 s on 16 vCPUs (AMD EPYC).", "r²SCAN single point with band energies (18 atoms, 5×5×5 k-mesh, bands at 162 k-points): 17 s on 16 vCPUs (AMD EPYC).", "Together these used 67 vCPU-minutes."]}}